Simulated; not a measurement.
{"formula": "LaIrIn5", "space_group": "P4/mmm", "property": "electron–phonon coupling and superconductivity", "method": {"name": "Harmonic phonons and their coupling to the electrons by linear response in r²SCAN, without spin–orbit coupling, and then the isotropic Eliashberg equations, with an assumed μ* of 0.13, the conventional value (arXiv:cond-mat/9604124), which we take at the phonons' root mean square energy", "program": "dft", "known_error": "In our tests on 39 superconductors it gave 0.3 to 5.5 times the measured transition temperature, and typically 1.3 times, on 20 its λ was typically 1.5 times the value inferred from experiment, and a few metals that hardly superconduct, or don't, got transitions of up to 12 K."}, "notes": ["The mesh of phonons stands for a supercell 12 Å wide. The electrons' smearing of 0.4 eV, with which the phonons were calculated, can hide a weak charge-density wave. For the sums over the Fermi surface, the phonons and their coupling were interpolated onto a much denser mesh.", "With an eighth of the points on the mesh for the Fermi surface, λ comes out within 1%. The full mesh's density of states is within 3% of the converged one. The phonons' own mesh wasn't refined. At q = (0, 0, 0.5), q = (0.5, 0, 0.5) and q = (0.5, 0.5, 0.5) in the reciprocal axes of the cell that is given, where a distortion would double the primitive cell, the phonons are merely interpolated, so an instability there could be missed.", "Spin–orbit coupling is left out, which may matter with Ir.", "A transition temperature of zero means that none was found down to 0.1 K."], "structure": {"cell": {"a": 4.718, "c": 7.62}, "sites": [["La", "1a", 0, 0, 0], ["Ir", "1b", 0, 0, 0.5], ["In", "1c", 0.5, 0.5, 0], ["In", "4i", 0, 0.5, 0.3075]], "relaxed_in": "r²SCAN", "starting_structure": "a calculated one from the Materials Project"}, "values": {"electron_phonon_coupling_lambda": 0.29, "lambda_by_the_element_that_moves": {"La": 0.04, "Ir": 0.04, "In": 0.2}, "three_lowest_branches_share_of_lambda_percent": 24, "most_strongly_coupled_share_of_the_zone_that_gives_half_of_lambda_percent": 46, "superconducting_temperature_K": 0.0, "superconducting_temperature_at_other_mu_star_K": {"0.10": 0, "0.16": 0}, "superconducting_temperature_anisotropic_K": 0.0, "sommerfeld_coefficient_with_phonon_enhancement_mJ_per_K2_per_mol_of_formula_units": 6.8, "states_of_both_spins_at_fermi_level_per_eV_per_atom": 0.32, "plasma_energy_eV": 4.7, "root_mean_square_fermi_speed_1e6_m_per_s": 0.81, "coupling_weighted_logarithmic_mean_phonon_energy_meV": 11, "coupling_weighted_root_mean_square_phonon_energy_meV": 13, "lambda_times_mean_square_phonon_energy_meV2": 45, "phonon_energy_below_which_half_of_lambda_lies_meV": 11, "highest_phonon_energy_meV": 23}, "ground_state": {"method": "r²SCAN", "program": "dft", "energy_above_hull_meV_per_atom": 0, "magnetic_order": "none"}, "run_times": {"this_property": ["r²SCAN single point, 2 runs (7 atoms): 8 s (75 k-points) and 16 s (512 k-points) on 4 vCPUs (AMD EPYC).", "r²SCAN relaxation (7 atoms, 216 k-points, 3 steps): 13 s on 4 vCPUs (AMD EPYC).", "r²SCAN DFPT electron–phonon coupling with its ground state, Boltzmann resistivity and Eliashberg equations (7 atoms, 216 k-points, 8-point q-mesh, 4,096-point fine k- and q-mesh): 17 min on 60 vCPUs (Intel Xeon).", "Together these used 17 vCPU-hours."]}}